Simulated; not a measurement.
{"formula": "Co3OF5", "space_group": "P2_1", "property": "band gap", "method": {"name": "HSE06, without phonons or spin–orbit coupling", "program": "dft", "known_error": "In our tests on 44 magnetic insulators of 3d metals, HSE06 missed the measured gap, mostly an edge of absorption, by 0.7 eV on average, and was usually too wide."}, "notes": ["HSE06's band edges were sought on its k-mesh, at points where the ground state's bands lie at or near their edges, and where its own levels pointed to a narrower gap. So a place that symmetry doesn't fix is usually taken from those bands, and is only rough.", "Excitations within a partly filled d shell can absorb light far below this gap.", "Coordinates of k are in the reciprocal axes of the conventional cell.", "The remaining notes are on the crystal's structure and ground state.", "r²SCAN+U can choose the wrong magnetic order, or give one to a crystal that really has none."], "structure": {"cell": {"a": 5.625, "b": 4.624, "c": 7.813, "beta": 92.5}, "sites": [["Co", "2a", 0.0777, -0.0101, 0.331], ["Co", "2a", 0.253, 0.5, 0.9905], ["Co", "2a", 0.3989, 0.9467, 0.6733], ["O", "2a", 0.217, 0.6891, 0.7617], ["F", "2a", 0.046, 0.7853, 0.1023], ["F", "2a", 0.1273, 0.1796, 0.564], ["F", "2a", 0.2898, 0.2907, 0.2295], ["F", "2a", 0.392, 0.77, 0.4302], ["F", "2a", 0.4501, 0.1827, 0.8925]], "relaxed_in": "r²SCAN+U (U = 2.3 eV on Co)", "starting_structure": "a calculated one from the Materials Project"}, "values": {"band_gap_eV": 2.73, "gap_type": "indirect, but nearly direct", "valence_top_at": "zone-boundary point k = (0, 0, 0.5)", "conduction_bottom_at": "near k = (0.32, 0.16, 0.35)", "least_direct_gap_eV": 2.75, "least_direct_gap_at": "zone-boundary point k = (0.5, 0, −0.5)", "sizes_of_the_largest_moments_within_atomic_spheres_μB": {"Co": 2.86, "O": 0.36}}, "ground_state": {"method": "r²SCAN+U", "program": "dft", "energy_above_hull_meV_per_atom": 51, "band_gap_eV": 1.58, "magnetic_order": "antiferromagnetic"}, "notes_on_the_results": {"notes": ["The remaining notes are on the crystal's structure and ground state.", "Another structure of this formula, one from the Materials Project in space group Pmn2_1, lies 8 meV per atom below the crystal."]}, "run_times": {"this_property": ["HSE06 single point with band energies (18 atoms, 48 k-points, bands at 8 k-points, spin-polarised): 5.6 min on 16 vCPUs (Intel Xeon)."]}}